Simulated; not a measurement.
{"formula": "Sr2Au4ZnGa3", "space_group": "P-4m2", "property": "relaxed structure and formation energy", "method": {"name": "r²SCAN", "program": "our DFT code", "known_error": "On alloys and other crystals with few anions or none in our tests, it missed measured formation enthalpies by 0.05 eV per atom and volumes by 1.5% on average. Its competing phases and elements may have used any of our builds. Put on one zero, their energies agreed within 0.13 meV per atom in nine of ten, but about one magnetic run in fifty ended in another state."}, "notes": ["A learned potential took the relaxation's first steps, and DFT finished it. No distortion of lower symmetry was looked for, except any that an order of spins or orbitals brings, so the crystal may be unstable against one.", "The values with spin–orbit coupling rest on a further run, with no atom moved. All the others leave it out. In our tests on six compounds, our DFT code and VASP differed by 0.01 eV per atom on average in the coupling's effect on the formation energy.", "The hull is built from a list of measured and predicted phases of these elements, in the same method. Most of those were relaxed by a learned potential and then loosely by DFT, which in a few left the potential's cell as it was.", "In our tests the cohesive energies of 22 transition metals missed by 0.4 eV per atom on average, and a compound carries its elements' errors in proportion.", "The states at the Fermi level are averaged over about 0.1 eV.", "A label such as Au1 counts that element's sites, in the structure's order.", "The formation energy is relative to fcc Sr (ferromagnetic in r²SCAN, unlike the real metal; the moments lower that metal by about 8 meV per Sr atom), fcc Au, hcp Zn and α-Ga.", "Our list of phases has no other structure of this formula, so none was compared."], "values": {"formation_energy_eV_per_atom": -0.621, "energy_above_hull_meV_per_atom": 0, "cohesive_energy_eV_per_atom": 3.35, "band_gap_eV": 0.0, "states_at_fermi_level_per_eV_per_atom": 0.49, "unenhanced_sommerfeld_coefficient_mJ_per_K2_per_mol_of_atoms": 1.16, "density_g_per_cm3": 9.63, "volume_Å3_per_atom": 21.34, "magnetic_order": "none", "formation_energy_with_spin_orbit_eV_per_atom": -0.637, "band_gap_with_spin_orbit_eV": 0.0, "states_at_fermi_level_with_spin_orbit_per_eV_per_atom": 0.49, "dimensions_of_bonding": 3, "is_polar": false, "nearest_neighbours_Å": {"Au–Ga": 2.57, "Au–Zn": 2.62, "Sr–Zn": 3.44}, "neighbours": {"Sr": "2 Zn at 3.44 Å, 6 Ga (2 at 3.44 and 4 at 3.46 Å) and 8 Au at 3.45 Å", "Au1 and Au2": "4 Ga at 2.62 Å, 4 Au at 3.21 Å and 4 Sr at 3.45 Å [distorted cuboctahedron]", "Au3": "3 Ga (1 at 2.57 and 2 at 2.62 Å), 2 Zn at 2.62 Å and 4 Sr at 3.45 Å", "Zn": "4 Au at 2.62 Å, 4 Ga at 3.21 Å and 4 Sr at 3.44 Å", "Ga1": "4 Au at 2.62 Å, 4 Zn at 3.21 Å and 4 Sr at 3.44 Å", "Ga2": "5 Au (1 at 2.57 and 4 at 2.62 Å) and 4 Sr at 3.46 Å"}, "lowest_mixture_of_other_formulas": [{"formula": "SrAu2Ga2", "space_group": "P4/nmm", "share_of_atoms": 0.75, "formation_energy_eV_per_atom": -0.64, "structure_is_from": "the Materials Project"}, {"formula": "SrAu2Zn2", "space_group": "I4/mmm", "share_of_atoms": 0.25, "formation_energy_eV_per_atom": -0.558, "structure_is_from": "OQMD"}], "energy_above_that_mixture_meV_per_atom": -2}, "structure": {"cell": {"a": 4.538, "c": 10.364}, "sites": [["Sr", "2g", 0, 0.5, 0.2507], ["Au", "1a", 0, 0, 0], ["Au", "1b", 0.5, 0.5, 0], ["Au", "2g", 0, 0.5, 0.6263], ["Zn", "1c", 0.5, 0.5, 0.5], ["Ga", "1d", 0, 0, 0.5], ["Ga", "2g", 0, 0.5, 0.874]], "relaxed_in": "r²SCAN", "before_relaxation": {"source": "a calculated one from the Alexandria database", "space_group": "P-4m2", "cell": {"a": 4.516, "c": 10.826}, "sites": [["Sr", "2g", 0, 0.5, 0.249], ["Au", "1a", 0, 0, 0], ["Au", "1b", 0.5, 0.5, 0], ["Au", "2g", 0, 0.5, 0.6319], ["Zn", "1c", 0.5, 0.5, 0.5], ["Ga", "1d", 0, 0, 0.5], ["Ga", "2g", 0, 0.5, 0.8718]]}}, "notes_on_the_results": {"notes": ["No lower state came from starting with parallel spins."]}, "run_times": {"relaxation_and_ground_state": ["The learned potential PET-MAD, first guess at the structure, which DFT may not use (10 atoms): 23 s on 4 vCPUs (AMD EPYC).", "Our DFT code, r²SCAN single point, 5 runs (10 atoms): from 15 s (144 k-points, light settings) to 36 s (432 k-points) on 4 vCPUs (AMD EPYC), summing to 2.1 min.", "Our DFT code, r²SCAN relaxation (10 atoms, 192 k-points, 5 steps): 13 s on 16 vCPUs (AMD EPYC).", "Our DFT code, r²SCAN single point with band energies (10 atoms, 216 k-points, bands at 121 k-points): 17 s on 16 vCPUs (AMD EPYC).", "Our DFT code, r²SCAN single point with density of states (10 atoms, 147 k-points, 1,176-point k-mesh for the density of states): 13 s on 16 vCPUs (AMD EPYC).", "Our DFT code, r²SCAN+SOC single point with density of states (10 atoms, 147 k-points, 1,176-point k-mesh for the density of states): 47 s on 16 vCPUs (AMD EPYC).", "Together these used 34 vCPU-minutes."]}}